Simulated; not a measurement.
{"formula": "Pb2(IO3)(PO4)", "space_group": "P2_1/c", "property": "electric field gradients and quadrupole couplings", "method": {"name": "r²SCAN", "program": "dft", "known_error": "In our tests on 74 crystals, 83 quadrupole couplings of various elements lay typically 10% from the measured ones, and within 25% four times in five, though small ones can be far off."}, "notes": ["The gradients are for atoms at rest. Vzz is the tensor's principal value of largest size. A coupling is the size of eQVzz/h, for the isotope's tabulated quadrupole moment Q (Stone, IAEA, INDC(NDS)-0833, 2021). A site's number counts its element's sites in the structure's order.", "Spin–orbit coupling is left out, which can move the gradients at and beside Pb and I. In our tests it moved some heavy elements' by next to nothing, and Bi's in Bi₂Se₃ by over half.", "We haven't compared a gradient at Pb1 and Pb2 with measurement, so the known error doesn't cover it.", "The remaining notes are on the crystal's structure and ground state.", "The gap in r²SCAN is typically 20 to 30% too narrow, by our tests.", "With spin–orbit coupling a gap in r²SCAN is usually too narrow, so it needn't be nearer the real one than the gap without."], "caution": "The crystal's structure or ground state is in some doubt; see the notes after the results.", "structure": {"cell": {"a": 7.348, "b": 6.86, "c": 13.782, "beta": 107.08}, "sites": [["Pb", "4e", 0.1201, 0.1611, 0.2088], ["Pb", "4e", 0.2684, 0.6334, 0.0479], ["P", "4e", 0.2142, 0.1558, 0.9963], ["I", "4e", 0.3686, 0.6281, 0.32], ["O", "4e", 0.0755, 0.1978, 0.5248], ["O", "4e", 0.1368, 0.0846, 0.8863], ["O", "4e", 0.1793, 0.5485, 0.2058], ["O", "4e", 0.2217, 0.6731, 0.8463], ["O", "4e", 0.2418, 0.513, 0.5736], ["O", "4e", 0.4075, 0.2406, 0.5126], ["O", "4e", 0.4928, 0.2604, 0.2486]], "relaxed_in": "r²SCAN", "starting_structure": "a measured one from the Crystallography Open Database"}, "values": {"sites": {"Pb1": {"Vzz_1e21_V_per_m2": 4.48, "asymmetry": 0.22}, "Pb2": {"Vzz_1e21_V_per_m2": 8.69, "asymmetry": 0.29}, "P": {"Vzz_1e21_V_per_m2": 1.07, "asymmetry": 0.73}, "I": {"Vzz_1e21_V_per_m2": -55.9, "asymmetry": 0.1, "Vzz_axis": "at 60° to its shortest bond (to O)", "isotope": "127I", "quadrupole_coupling_size_MHz": 930, "highest_NQR_line_MHz": 278}, "O1": {"Vzz_1e21_V_per_m2": 7.66, "asymmetry": 0.19, "isotope": "17O", "quadrupole_coupling_size_MHz": 4.74, "highest_NQR_line_MHz": 1.41}, "O2": {"Vzz_1e21_V_per_m2": 7.91, "asymmetry": 0.1, "isotope": "17O", "quadrupole_coupling_size_MHz": 4.9, "highest_NQR_line_MHz": 1.47}, "O3": {"Vzz_1e21_V_per_m2": 12.9, "asymmetry": 0.12, "isotope": "17O", "quadrupole_coupling_size_MHz": 8.01, "highest_NQR_line_MHz": 2.4}, "O4": {"Vzz_1e21_V_per_m2": 14.3, "asymmetry": 0.11, "isotope": "17O", "quadrupole_coupling_size_MHz": 8.82, "highest_NQR_line_MHz": 2.64}, "O5": {"Vzz_1e21_V_per_m2": 7.61, "asymmetry": 0.64, "isotope": "17O", "quadrupole_coupling_size_MHz": 4.71, "highest_NQR_line_MHz": 1.32}, "O6": {"Vzz_1e21_V_per_m2": 7.31, "asymmetry": 0.32, "isotope": "17O", "quadrupole_coupling_size_MHz": 4.52, "highest_NQR_line_MHz": 1.33}, "O7": {"Vzz_1e21_V_per_m2": 13.9, "asymmetry": 0.11, "isotope": "17O", "quadrupole_coupling_size_MHz": 8.62, "highest_NQR_line_MHz": 2.58}}}, "ground_state": {"method": "r²SCAN", "program": "dft", "energy_above_hull_meV_per_atom": 0, "magnetic_order": "none"}, "notes_on_the_results": {"notes": ["Among the atoms of I, Vzz lies along 2 different directions.", "By Löwdin's projections, I's p orbital along the axis of Vzz holds 1.16 electrons, and the two across it 0.84 each on average. These counts move charge from anions to cations, so they compare only between sites with like neighbours, and to about 0.03 electron. In our tests such counts followed large changes of a gradient, but not always those of about 10%.", "The remaining notes are on the crystal's structure and ground state.", "The ground state's band edges weren't searched for again with spin–orbit coupling, so its gap with that may be too wide."]}, "run_times": {"this_property": ["r²SCAN single point with electric field gradients (44 atoms, 60 k-points): 24 s on 16 vCPUs (AMD EPYC).", "r²SCAN single point (44 atoms, 60 k-points): 43 s on 16 vCPUs (AMD EPYC).", "Together these used 18 vCPU-minutes."]}}